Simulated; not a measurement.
{"series": "Hyperfine couplings: pairs of H in oxygen vacancies in amorphous In–Ga–Zn oxide (In:Ga:Zn = 3:1:2)", "what_changes": "the site", "about": "These values are gathered from the members' own records, and the series may have further members that aren't given here. A pair of members is compared in the methods that have both. The methods disagree on it if two put it in opposite orders, each by more than any stated margin, and it's otherwise too close to tell if one is within that margin. Signs are counted likewise. A percentage is null where the mean size is within the margin. Agreement between methods doesn't show that they're right.", "quantities": [{"quantity": "¹H's isotropic coupling at an H that isn't a hydroxyl's at charge +1 (with a neutral H atom or a hole on O), in MHz", "methods_and_checks": ["Plane-wave PAW DFT in VASP 6.6.1, with the potentials In_d, Ga_d_GW, Zn, O and H, at 450 eV, in a periodic amorphous cell of about 72 metal atoms, made self-consistent at the one k-point (¼, ¼, ¼). Each run begins with a rough one in PBEsol, which in a charged cell gives a BRMIX warning, as it starts from neutral atoms. Every run is a single point at a structure that r²SCAN relaxed in our DFT code, in a cell that a learned potential had quenched. A defect's structure is a minimum from a search about one site. It needn't be the lowest there, nor its charge the stable one. The cell has one defect for about 100 O, and a uniform background cancels any charge. Its O are matched to the perfect film's by the least movement, which also names any vacant site, and a distance from the defect is from the nearest of that site and its H. r²SCAN and LAK are meta-GGAs, and HSE06 is a screened hybrid. A hyperfine coupling, as ESR or ENDOR sees it, is between the cell's one unpaired electron and a nucleus, with the atoms at rest, scalar relativity and no spin–orbit coupling. It has an isotropic (Fermi contact) part and a dipolar one, and its principal values include both. The core's polarisation is included for O, and left out for the metals. The nuclear g-factors are 5.586 for ¹H, −0.758 for ¹⁷O, 1.231 for ¹¹⁵In, 1.344 for ⁶⁹Ga and 0.350 for ⁶⁷Zn, from PySCF's table. An atom's spin is that within its own sphere, so the atoms' spins add up to less than one, and H's small sphere holds only about 37% of a neutral H atom's. The spread is the share of the atoms over which the spin lies, by the participation ratio of their spins' sizes. The pattern's standard deviation is that in field of all the ESR lines together, resolved splittings included, from the couplings of all the cell's In, Ga and H, taken as those isotopes, over all directions, at a g of 2 and in a much greater field. It isn't one line's width, and where one nucleus gives most of it, ESR may see separate lines. In, Ga and Zn count as bonded to O within 2.65, 2.35 and 2.5 Å, and to H within 2.45, 2.2 and 2.25, and H to O within 1.3. Such a form is almost never the stable one, and many sites have none. Of about 2,100, 99% lay over the mean of the two neighbouring charges in HSE06, and a neutral H atom by 1.7 to 3.2 eV. In eight small radicals in r²SCAN, each element's largest principal values were on average within 3% of those of PySCF with all electrons. In another, whose spin lies in a p orbital of O, r²SCAN's isotropic part there was 50% too large, and HSE06's 4%. At a Zn with spin in its d shell, the core's term that is left out can exceed the isotropic coupling. In six defects' cells in r²SCAN, four k-points moved the largest isotropic coupling by at most 3%, though in three the gap closed, so a larger cell, which wasn't tried, might not hold the electron so. LAK's and HSE06's values are at r²SCAN's structure, and would differ at their own. No second code has repeated a film. Against the largest principal values at ten nuclei, of interstitial Zn in ZnSe, H in CaF₂, muonium in MgO and the radicals ZnH, GaO and InO, HSE06's median miss was 5%, with eight within 30%, which passes our bars of 15% and three quarters. r²SCAN's was 5%, and LAK's 6%. But the only Ga and In among them, in GaO and InO, were 46 and 68% too small in HSE06, 30 and 44% in r²SCAN, and 10 and 12% in LAK. We found no measured coupling of a vacancy, or in a film."], "members": [{"member": "cell 4, site 73, H 167 (In2)", "r²SCAN": 3.0, "LAK": 2.0, "HSE06": 3.0}, {"member": "cell 4, site 73, H 168 (Zn2)", "r²SCAN": 824.0, "LAK": 809.0, "HSE06": 919.0}], "agreement": {"margin": 10.0, "all methods": {"on_each_member's_sign": {"agree": 1, "disagree": 0, "too_close_to_tell": 1}, "on_each_pair's_order": {"agree": 1, "disagree": 0}}, "LAK against r²SCAN": {"on_each_member's_sign": {"agree": 1, "disagree": 0, "too_close_to_tell": 1}, "on_each_pair's_order": {"agree": 1, "disagree": 0}, "mean_difference": -8.0, "mean_absolute_difference_as_percent_of_the_mean_size": 1.9, "mean_absolute_difference_in_changes_between_members_as_percent_of_their_mean_size": 1.7}, "HSE06 against r²SCAN": {"on_each_member's_sign": {"agree": 1, "disagree": 0, "too_close_to_tell": 1}, "on_each_pair's_order": {"agree": 1, "disagree": 0}, "mean_difference": 47.5, "mean_absolute_difference_as_percent_of_the_mean_size": 11.5, "mean_absolute_difference_in_changes_between_members_as_percent_of_their_mean_size": 11.6}}}]}